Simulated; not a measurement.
{"material": "amorphous Si₈₁La₁₀B₉ oxynitride with 77% N", "family": "silicate glasses and oxynitrides", "design": {"base": "Si", "second": "La", "second_percent": 10, "third": "B", "third_percent": 9, "fourth": null, "fourth_percent": 0, "nitrogen": 77}, "nominal_atomic_percent": {"B": 3.79, "La": 4.21, "N": 44.59, "O": 13.32, "Si": 34.1}, "method": "One cell of this glass, which learned potentials quenched from the melt and DFT then relaxed. One cell's values scatter about the glass's. Springs kept the hot anions from pairing. So fast a quench leaves more disorder than a real glass has, and the composition may really crystallise or unmix. VASP then calculated the cells in r²SCAN+rVV10 at one k-point, without spin. A cell counts as relaxed if no force is over 0.15 eV/Å. A learned potential proposes how the ions follow a strain or a field, and directions in which it slides are pinned. That can leave one cell's modulus a fifth too high. The moduli are Voigt's averages, an upper bound. Neighbours are counted within 1.32 times the cation's usual distance to its three nearest anions, and their means are over the cations. The mean bond length averages each kind of bond's median. The formation energy is from the elements' crystals and molecules, whose runs had their own cutoff and k-meshes, with no correction. The electrons' responses are plain r²SCAN's. The spectrum is of independent electrons on a finer mesh, with the empty bands raised by HSE06's shift. Tauc's line is fitted where α is 30,000 to 200,000 per cm, and no gap is given where it ends well below the cells' lowest transitions. The index is at 633 nm, from ε∞ in a finite field, with that spectrum's dispersion.", "check_against_measurements": {"summary": "Against measurements on dense films and bulk glasses of oxides and oxynitrides, this method's mean error, and its root-mean-square error in a change, were: density 1% low and 5% (45 cases); Young's modulus 18% low and 21% (29 cases); index 1% high and 3% (34 cases); dielectric constant κ 3% low and 37% (76 cases); Tauc gap 13% low and 23% (31 cases, and 1 with no value). Over amorphous materials of all sorts, they were 1% high and 2% for 50 bond lengths, and 1% high and 13% for 53 coordination numbers. No formation energy or thermal conductivity was compared.", "properties": {"density": {"bar": "met", "least_change_taken_as_resolved": "12%"}, "Young's modulus": {"bar": "missed, with an error in a change of 21% (23% among films), against a bar of 11% and 64% for predicting no change", "least_change_taken_as_resolved": "26%"}, "refractive index": {"bar": "missed, with an error in a change of 4.1% among films, against a bar of 3.5% and 19% for predicting no change", "least_change_taken_as_resolved": "7%"}, "dielectric constant κ": {"bar": "missed, with an error in a change of 37% (45% among films), against a bar of 15% and 90% for predicting no change", "least_change_taken_as_resolved": "45%"}, "Tauc gap": {"bar": "missed, with an error in a change of 23%, against a bar of 9% and 39% for predicting no change", "least_change_taken_as_resolved": "26%"}, "mean bond length": {"bar": "missed, with an error in a change of 2.7% among films, against a bar of 2% and 22% for predicting no change", "least_change_taken_as_resolved": "4%"}, "mean coordination number": {"bar": "missed, with an error in a change of 13% (15% among films), against a bar of 10% and 69% for predicting no change", "least_change_taken_as_resolved": "17%"}}}, "atoms_in_the_cell": {"B": 4, "La": 4, "N": 44, "O": 14, "Si": 34}, "density_g_per_cm3": 3.147, "youngs_modulus_gpa": 132.112, "mean_coordination": 4.071, "mean_bond_length_angstrom": 1.82, "formation_energy_ev_per_atom": -1.515, "static_dielectric_constant": 8.806, "refractive_index": 1.912, "tauc_gap_ev": 4.559, "bulk_modulus_gpa": 89.721, "shear_modulus_gpa": 52.652, "electronic_dielectric_constant": 3.559, "hse06_gap_between_levels_at_gamma_ev": 3.918, "failures": [], "structure_from_the_learned_potential": {"cubic_cell_side_angstrom": 10.805, "positions_angstrom": {"B": [[0.79, 10.306, 2.455], [5.945, 3.045, 1.893], [6.745, 9.197, 5.486], [6.07, 10.099, 0.288]], "La": [[4.674, 2.89, 10.176], [0.817, 10.267, 5.694], [3.733, 6.264, 5.019], [3.792, 2.292, 4.033]], "N": [[9.868, 2.815, 1.078], [1.377, 2.591, 3.165], [2.299, 4.154, 5.403], [5.458, 9.45, 6.115], [0.559, 9.076, 3.213], [2.641, 7.7, 1.835], [9.211, 8.878, 1.473], [8.597, 7.183, 9.96], [3.356, 0.62, 5.658], [7.774, 0.022, 2.742], [6.523, 7.737, 8.092], [8.046, 4.004, 5.106], [10.592, 4.721, 4.121], [6.3, 5.815, 3.499], [6.629, 8.675, 4.076], [8.528, 4.935, 2.137], [4.228, 1.42, 8.324], [7.073, 0.217, 8.276], [4.523, 9.48, 8.661], [9.115, 4.45, 9.417], [7.012, 2.731, 9.95], [9.418, 2.35, 3.583], [2.277, 5.902, 0.086], [8.894, 6.659, 7.418], [9.777, 0.655, 6.776], [8.968, 7.133, 3.69], [2.385, 5.249, 3.025], [0.061, 6.579, 2.079], [2.144, 8.625, 10.033], [7.316, 1.222, 5.314], [10.583, 0.385, 1.974], [6.742, 6.4, 5.724], [6.933, 8.978, 10.538], [6.941, 7.0, 1.315], [10.535, 3.452, 6.559], [2.037, 10.335, 7.73], [8.028, 9.41, 6.109], [5.525, 9.488, 1.514], [1.551, 2.057, 7.355], [5.553, 3.629, 5.398], [7.118, 2.614, 2.593], [7.79, 2.656, 7.421], [5.778, 0.484, 10.417], [3.215, 8.81, 4.423]], "O": [[6.002, 4.329, 1.246], [2.037, 4.675, 8.122], [4.775, 2.41, 1.739], [10.671, 8.402, 6.317], [0.261, 6.272, 9.128], [5.118, 10.796, 3.803], [8.481, 0.427, 0.08], [9.021, 9.15, 8.406], [2.163, 10.478, 2.384], [6.783, 5.027, 8.227], [4.554, 7.293, 10.747], [10.148, 2.039, 9.135], [0.853, 3.861, 10.271], [4.019, 7.27, 7.046]], "Si": [[2.806, 9.411, 8.814], [2.913, 7.523, 0.134], [8.999, 10.597, 1.504], [1.494, 3.705, 6.818], [1.434, 4.173, 3.896], [7.367, 1.074, 9.826], [10.557, 1.942, 7.517], [7.854, 1.436, 3.714], [6.274, 9.935, 2.996], [5.342, 0.181, 8.664], [7.295, 7.139, 4.192], [8.197, 7.889, 0.579], [8.097, 0.344, 6.745], [7.704, 3.696, 8.699], [2.362, 8.899, 2.986], [1.761, 6.187, 1.802], [6.607, 4.858, 4.903], [5.082, 8.396, 7.458], [9.227, 8.38, 6.942], [4.207, 10.064, 5.062], [2.891, 0.962, 7.319], [5.74, 7.989, 0.701], [10.132, 8.038, 2.68], [9.476, 6.093, 8.98], [1.41, 5.223, 9.568], [9.755, 5.714, 3.053], [8.655, 3.271, 2.182], [6.916, 5.463, 1.978], [7.209, 6.355, 7.354], [9.68, 3.656, 5.092], [7.019, 2.811, 5.983], [10.146, 3.282, 10.207], [10.8, 2.049, 2.407], [7.721, 8.43, 9.061]]}}, "structure_relaxed_by_dft": {"cubic_cell_side_angstrom": 10.811, "positions_angstrom": {"B": [[0.786, 10.309, 2.448], [5.947, 3.039, 1.909], [6.748, 9.206, 5.487], [6.072, 10.105, 0.287]], "La": [[4.652, 2.869, 10.198], [0.83, 10.286, 5.679], [3.707, 6.273, 5.074], [3.801, 2.288, 4.05]], "N": [[9.873, 2.811, 1.078], [1.378, 2.578, 3.182], [2.293, 4.16, 5.403], [5.465, 9.456, 6.123], [0.57, 9.072, 3.202], [2.656, 7.707, 1.832], [9.218, 8.881, 1.477], [8.617, 7.205, 9.953], [3.353, 0.61, 5.663], [7.764, 0.021, 2.735], [6.537, 7.756, 8.092], [8.043, 4.006, 5.126], [10.59, 4.714, 4.107], [6.301, 5.807, 3.494], [6.619, 8.674, 4.073], [8.529, 4.932, 2.125], [4.243, 1.421, 8.321], [7.087, 0.212, 8.288], [4.523, 9.485, 8.696], [9.121, 4.456, 9.419], [7.029, 2.737, 9.975], [9.412, 2.353, 3.587], [2.282, 5.908, 0.092], [8.908, 6.668, 7.416], [9.792, 0.652, 6.766], [8.963, 7.125, 3.675], [2.388, 5.246, 3.033], [0.068, 6.582, 2.073], [2.129, 8.614, 10.026], [7.321, 1.221, 5.324], [10.576, 0.381, 1.999], [6.738, 6.401, 5.728], [6.955, 8.994, 10.539], [6.94, 6.988, 1.29], [10.538, 3.449, 6.546], [2.044, 10.348, 7.743], [8.038, 9.412, 6.093], [5.52, 9.488, 1.507], [1.558, 2.06, 7.349], [5.554, 3.628, 5.399], [7.115, 2.618, 2.607], [7.778, 2.659, 7.438], [5.781, 0.489, 10.421], [3.205, 8.815, 4.434]], "O": [[5.996, 4.318, 1.249], [2.024, 4.668, 8.128], [4.768, 2.403, 1.781], [10.693, 8.403, 6.269], [0.266, 6.271, 9.136], [5.113, 10.8, 3.81], [8.491, 0.424, 0.079], [9.059, 9.156, 8.386], [2.173, 10.488, 2.384], [6.796, 5.044, 8.234], [4.557, 7.306, 10.736], [10.163, 2.05, 9.13], [0.848, 3.874, 10.294], [4.005, 7.311, 7.066]], "Si": [[2.802, 9.425, 8.832], [2.918, 7.528, 0.13], [9.0, 10.597, 1.508], [1.488, 3.709, 6.818], [1.428, 4.17, 3.895], [7.369, 1.08, 9.841], [10.567, 1.944, 7.511], [7.84, 1.429, 3.715], [6.265, 9.932, 2.99], [5.351, 0.18, 8.681], [7.283, 7.138, 4.187], [8.209, 7.888, 0.572], [8.107, 0.337, 6.755], [7.699, 3.704, 8.718], [2.373, 8.904, 2.985], [1.774, 6.192, 1.81], [6.606, 4.861, 4.91], [5.093, 8.422, 7.481], [9.25, 8.379, 6.92], [4.208, 10.061, 5.07], [2.901, 0.965, 7.326], [5.752, 7.993, 0.685], [10.135, 8.036, 2.679], [9.484, 6.104, 8.98], [1.417, 5.228, 9.58], [9.761, 5.711, 3.04], [8.653, 3.268, 2.175], [6.916, 5.46, 1.968], [7.219, 6.37, 7.358], [9.675, 3.66, 5.084], [7.018, 2.809, 5.995], [10.148, 3.286, 10.213], [10.802, 2.045, 2.42], [7.741, 8.465, 9.052]]}}, "run_times": ["melt and quench on the learned potential PET-MAD-S 1.6 (with VASP's single points, to correct its pressure), 6 runs (100 to 102 atoms): 3,301 to 5,207 s each on 4 vCPUs (AMD EPYC, Intel Xeon).", "r²SCAN+rVV10 relaxation in VASP, 6 runs (100 to 102 atoms): 283 to 1,600 s each on 16 vCPUs (AMD EPYC).", "r²SCAN response to a field in VASP, 4 runs (100 to 102 atoms): 925 to 1,913 s each on 16 vCPUs (AMD EPYC, Intel Xeon).", "r²SCAN+rVV10 force constants in VASP, 4 runs (100 to 102 atoms): 464 to 553 s each on 16 vCPUs (AMD EPYC, Intel Xeon).", "r²SCAN+rVV10 elastic constants in VASP, 6 runs (100 to 102 atoms): 576 to 1,379 s each on 16 vCPUs (AMD EPYC, Intel Xeon).", "HSE06 levels in VASP, 4 runs (100 to 102 atoms): 123 to 154 s each on 16 vCPUs (AMD EPYC).", "r²SCAN optical spectrum in VASP, 4 runs (100 to 102 atoms): 387 to 840 s each on 16 vCPUs (AMD EPYC, Intel Xeon)."]}